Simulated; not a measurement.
{"formula": "CrSi", "space_group": "P4/nmm", "property": "electric field gradients and quadrupole couplings", "method": {"name": "r²SCAN", "program": "dft", "known_error": "In our tests on 74 crystals, 83 quadrupole couplings of various elements lay typically 10% from the measured ones, and within 25% four times in five, though small ones can be far off."}, "notes": ["The gradients are for atoms at rest. Vzz is the tensor's principal value of largest size. A coupling is the size of eQVzz/h, for the isotope's tabulated quadrupole moment Q (Stone, IAEA, INDC(NDS)-0833, 2021).", "The remaining notes are on the crystal's structure and ground state.", "r²SCAN puts the magnetic metals Cr, Fe and Co too low in energy beside many of their compounds, so one that has been made can seem unstable, most of all where that element is among its competing phases."], "caution": "Some of these results are doubtful; see the notes after them.", "values": {"sites": {"Cr": {"Vzz_1e21_V_per_m2": -1.78, "asymmetry": 0.0, "Vzz_axis": "along c (towards a neighbouring Si)", "isotope": "53Cr", "quadrupole_coupling_size_MHz": 6.46, "highest_NQR_line_MHz": 3.23}, "Si": {"Vzz_1e21_V_per_m2": -2.56, "asymmetry": 0.0}}}, "structure": {"origin_choice": 2, "cell": {"a": 3.007, "c": 5.116}, "sites": [["Cr", "2c", 0.25, 0.25, 0.1388], ["Si", "2c", 0.25, 0.25, 0.6341]], "relaxed_in": "r²SCAN", "starting_structure": "a calculated one from the Alexandria database"}, "ground_state": {"method": "r²SCAN", "program": "dft", "energy_above_hull_meV_per_atom": 97, "magnetic_order": "none"}, "notes_on_the_results": {"notes": ["By Löwdin's projections, Cr's d orbitals hold 5.41 electrons, and dxy + dx²−y² − (dxz + dyz)/2 − dz² is −0.11, with z along the axis of Vzz. These counts move charge from anions to cations, so they compare only between sites with like neighbours, and to about 0.03 electron. A positive imbalance makes Vzz more positive, but uneven p orbitals, which aren't counted, often outweigh it.", "At Si, a coarser mesh of k-points may change the gradient by up to a quarter, or by 0.04 × 10²¹ V/m² where it is small.", "The remaining notes are on the crystal's structure and ground state.", "Another structure of this formula, a measured one (COD 1010034) in space group P2_13, lies 27 meV per atom below the crystal."]}, "run_times": {"this_property": ["r²SCAN single point with electric field gradients (4 atoms, 21,632 k-points): 9 s on 16 vCPUs (AMD EPYC).", "r²SCAN single point with electric field gradients (4 atoms, 7,942 k-points): 13 s on 4 vCPUs (AMD EPYC).", "r²SCAN single point (4 atoms, 4,356 k-points): 13 s on 4 vCPUs (AMD EPYC).", "Together these used 4.1 vCPU-minutes."]}}